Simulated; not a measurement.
{"formula": "RbSrScF6", "space_group": "Imma", "property": "relaxed structure and formation energy", "method": {"name": "r²SCAN", "program": "dft", "known_error": "On oxides and halides in our tests, it missed measured formation enthalpies by 0.07 eV per atom and volumes by 1% on average. Its competing phases and elements may have used any of our builds. Put on one zero, their energies agreed within 0.13 meV per atom in nine of ten, but about one magnetic run in fifty ended in another state."}, "notes": ["A learned potential took the relaxation's first steps, and DFT finished it. No distortion of lower symmetry was looked for, except any that an order of spins or orbitals brings, so the crystal may be unstable against one.", "The hull is built from a list of measured and predicted phases of these elements, in the same method. Most of those were relaxed by a learned potential and then loosely by DFT, which in a few left the potential's cell as it was.", "In our tests the cohesive energies of 22 transition metals missed by 0.4 eV per atom on average, and a compound carries its elements' errors in proportion.", "A label such as F1 counts that element's sites, in the structure's order.", "The formation energy is relative to bcc Rb, fcc Sr (ferromagnetic in r²SCAN, unlike the real metal; the moments lower that metal by about 8 meV per Sr atom), hcp Sc (ferromagnetic in r²SCAN, unlike the real metal; the moments lower that metal by about 40 meV per Sc atom) and F₂ molecules.", "Our list of phases has no other structure of this formula, so none was compared.", "The gap of a halide in r²SCAN is typically 25 to 35% too narrow, by our tests."], "values": {"formation_energy_eV_per_atom": -3.949, "energy_above_hull_meV_per_atom": 69, "cohesive_energy_eV_per_atom": 5.27, "band_gap_eV": 6.78, "gap_is_direct": true, "least_direct_gap_eV": 6.78, "density_g_per_cm3": 3.48, "volume_Å3_per_atom": 17.63, "magnetic_order": "none", "dimensions_of_bonding": 3, "is_polar": false, "nearest_neighbours_Å": {"Sc–F": 1.99, "Sr–F": 2.36, "Rb–F": 2.94}, "neighbours": {"Rb": "9 F (1 at 2.94, 4 at 3.05 and 4 at 3.13 Å)", "Sr": "8 F (2 at 2.36, 4 at 2.57 and 2 at 2.73 Å)", "Sc": "6 F (4 at 1.99 and 2 at 2.05 Å) [ScF₆ octahedron, angles 83 to 97°]", "F1": "2 Sc at 2.05 Å (138° apart) and 2 Sr at 2.73 Å", "F2": "2 Sr at 2.36 Å (114° apart) and 1 Rb at 2.94 Å", "F3": "1 Sc at 1.99 Å, 1 Sr at 2.57 Å and 2 Rb at 3.05 and 3.13 Å"}, "shortest_distances_of_other_pairs_Å": {"Sr–Sc": 3.8, "Sc–Sc": 3.83, "Sr–Sr": 3.96}, "lowest_mixture_of_other_formulas": [{"formula": "Sr2ScF7", "space_group": "P2_1/c", "share_of_atoms": 0.556, "formation_energy_eV_per_atom": -4.275, "structure_is_from": "the Materials Project"}, {"formula": "Rb2ScF5", "space_group": "C2/m", "share_of_atoms": 0.444, "formation_energy_eV_per_atom": -3.697, "structure_is_by_analogy": true}], "energy_above_that_mixture_meV_per_atom": 69}, "structure": {"cell": {"a": 7.651, "b": 7.917, "c": 10.476}, "sites": [["Rb", "4e", 0, 0.25, 0.5973], ["Sr", "4a", 0, 0, 0], ["Sc", "4c", 0.25, 0.25, 0.25], ["F", "4e", 0, 0.25, 0.1794], ["F", "4e", 0, 0.25, 0.8778], ["F", "16j", 0.216, 0.0729, 0.382]], "relaxed_in": "r²SCAN", "before_relaxation": {"source": "a calculated one from the Alexandria database", "space_group": "Imma", "cell": {"a": 7.801, "b": 8.006, "c": 10.671}, "sites": [["Rb", "4e", 0, 0.25, 0.5995], ["Sr", "4a", 0, 0, 0], ["Sc", "4c", 0.25, 0.25, 0.25], ["F", "4e", 0, 0.25, 0.1852], ["F", "4e", 0, 0.25, 0.8798], ["F", "16j", 0.2206, 0.0728, 0.3815]]}}, "notes_on_the_results": {"notes": ["Through its 8 F, Sr shares edges with 2 Sr and 4 Sc. Through its 6 F, Sc shares edges with 4 Sr, and corners with 2 Sc (Sc–F–Sc 138°). That count leaves out Rb.", "No moments survive from a start with parallel spins.", "The band gap is direct, at Γ. The valence bands are as high at the zone-boundary point k = (0, 0, 1), to within 0.01 eV. Here k is in the reciprocal axes of the conventional cell."]}, "run_times": {"relaxation_and_ground_state": ["The learned potential PET-MAD, first guess at the structure, which DFT may not use (18 atoms): 11 s on 4 vCPUs (Intel Xeon).", "r²SCAN single point, 2 runs (18 atoms): 16 s (3×3×3 k-mesh, spin-polarised) and 18 s (5×5×5 k-mesh) on 4 vCPUs (Intel Xeon).", "r²SCAN relaxation (18 atoms, 3×3×3 k-mesh, 5 steps): 17 s on 4 vCPUs (Intel Xeon).", "r²SCAN single point with band energies (18 atoms, 3×3×3 k-mesh, bands at 55 k-points): 10 s on 16 vCPUs (Intel Xeon).", "r²SCAN single point with band energies (18 atoms, 3×3×3 k-mesh, bands at 11 k-points): 12 s on 4 vCPUs (Intel Xeon).", "Together these used 7.6 vCPU-minutes."]}}